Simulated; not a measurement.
{"formula": "Si", "space_group": "Fd-3m", "property": "quasiparticle band gap", "method": {"name": "G₀W₀ from r²SCAN, without phonons or spin–orbit coupling", "program": "dft", "known_error": "In our tests on 44 semiconductors without heavy atoms, none an oxide, G₀W₀ from r²SCAN missed the measured band gap by 0.15 eV on average, and was more often too wide."}, "notes": ["The DFT code gives the quasiparticle levels, and our own scripts extrapolate them in plane waves and k-points and interpolate them onto a denser mesh of k-points.", "Coordinates of k are in the reciprocal axes of the conventional cell."], "values": {"band_gap_eV": 1.33, "gap_type": "indirect", "valence_top_at": "Γ", "conduction_bottom_at": "near k = (0.86, 0, 0)", "least_direct_gap_eV": 3.39, "least_direct_gap_at": "Γ", "numerical_error_eV": 0.06, "quasiparticle_weight_at_valence_top": 0.77, "quasiparticle_weight_at_conduction_bottom": 0.79, "gap_between_the_same_states_in_r²SCAN_eV": 0.77, "gap_between_the_same_states_with_bare_exchange_eV": 5.6}, "measured": ["The measured band gap is 1.17 eV, an indirect gap, extrapolated to 0 K, taken here to be of the form with space group Fd-3m (quoted by Ghosh et al., Scientific Reports, 2016).", "The measured least direct gap is 3.29 eV, at 300 K, by electroreflectance, on a single crystal (Kondo, thesis, 1977).", "A measured gap includes the effects of vibrations and of spin–orbit coupling, which usually narrow it, and an optical one is lower again by the exciton's binding. Where the gap is indirect, a value that isn't said to be direct or indirect may be the lowest direct gap.", "Measured: band gap 1.12 eV (adamantine, 300 K).", "Measured: band gap 1.1 eV (diamond cubic).", "Measured: band gap 1.12 eV (cubic, 298 K).", "Measured: smallest direct gap 3.4 eV (298 K, at Γ).", "Measured: smallest direct gap 3.4 eV (300 K)."], "structure": {"origin_choice": 2, "cell": {"a": 5.444}, "sites": [["Si", "8a", 0.125, 0.125, 0.125]], "relaxed_in": "r²SCAN", "starting_structure": "a measured one from the Crystallography Open Database"}, "ground_state": {"method": "r²SCAN", "program": "dft", "energy_above_hull_meV_per_atom": 0, "band_gap_eV": 0.77, "magnetic_order": "none"}, "notes_on_the_results": {"notes": ["On 512 k-points, with the screening and the empty bands cut off at 100 eV, G₀W₀'s gap is an unconverged 1.13 eV. Extrapolating the mesh, from 128 and 512 points, changes that by +0.01 eV. Extrapolating the basis, by runs with harder PAW files and cutoffs of up to 600 eV on a coarser mesh, changes it by +0.19 eV. An edge lies between the mesh's points, where the correction is interpolated. The numerical error is about ±0.06 eV, mostly from the basis."]}, "run_times": {"this_property": ["G₀W₀@r²SCAN quasiparticle energies with their ground state, 6 runs (2 atoms): from 1 s (2×2×2 k-mesh, 96 bands, 100 eV screening cutoff) to 62 s (2×2×2 k-mesh, 1,350 bands, 600 eV screening cutoff) on 4 vCPUs (Intel Xeon), summing to 2.4 min.", "r²SCAN single point with band energies (2 atoms, 8×8×8 k-mesh, bands at 24 k-points): 1 s on 4 vCPUs (Intel Xeon).", "Together these used 9.8 vCPU-minutes."]}}